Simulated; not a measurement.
{"formula": "KPbSbBr6", "space_group": "P-31c", "property": "band gap", "method": {"name": "HSE06, without phonons or spin–orbit coupling, but for the values that name the coupling", "program": "dft", "known_error": "In our tests on ten halides of Tl or Pb, HSE06 without spin–orbit coupling missed the measured gap by 0.3 eV on average, either way."}, "notes": ["The change that spin–orbit coupling makes to the gap is from HSE06 made self-consistent with it.", "In our tests on five halides of Tl or Pb, HSE06's gap with the coupling was 0.4 to 1.0 eV narrower than the measured one."], "values": {"band_gap_eV": 3.44, "gap_type": "direct", "valence_top_at": "Γ", "conduction_bottom_at": "Γ", "least_direct_gap_eV": 3.44, "band_gap_with_spin_orbit_eV": 3.09, "least_direct_gap_with_spin_orbit_eV": 3.09}, "structure": {"cell": {"a": 7.509, "c": 13.553}, "sites": [["K", "2b", 0, 0, 0], ["Pb", "2c", "1/3", "2/3", 0.25], ["Sb", "2d", "2/3", "1/3", 0.25], ["Br", "12i", 0.0213, 0.3754, 0.6268]], "relaxed_in": "r²SCAN+rVV10", "starting_structure": "a calculated one from the Alexandria database"}, "ground_state": {"method": "r²SCAN+rVV10", "program": "dft", "energy_above_hull_meV_per_atom": 43, "band_gap_eV": 2.99, "band_gap_with_spin_orbit_eV": 2.65, "magnetic_order": "none"}, "run_times": {"this_property": ["HSE06 single point with band energies (18 atoms, 18 k-points, bands at 3 k-points): 32 s on 32 vCPUs (Intel Xeon).", "HSE06 single point (18 atoms, 12 k-points): 15 s on 16 vCPUs (Intel Xeon).", "HSE06+SOC single point (18 atoms, 12 k-points): 60 s on 32 vCPUs (Intel Xeon).", "Together these used 53 vCPU-minutes."]}}